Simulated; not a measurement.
{"formula": "MgTi2Pt4Zn", "space_group": "R-3m", "property": "Bader charges", "method": {"name": "r²SCAN, with Bader's analysis of the density", "program": "our DFT code", "known_error": "In our tests on over 100 crystals, our DFT code's and VASP's mean charges of an element differed by 0.01 e in the median, and by about 0.3 e at most, in perchlorates, where our DFT code's match a calculation with all the electrons."}, "notes": ["Sites are numbered by element in the order of the structure's list, and are given only where an element's atoms differ by 0.05 e or more.", "A Bader charge is not an oxidation state: in a salt it's usually smaller, and in an alloy it also counts how the atoms share the space.", "Our own script averages the atoms' charges, and gives any maximum of the density on a bond between two like atoms of a non-metal or metalloid to those atoms.", "Electrons between the atoms, as in an electride, count as an atom's unless the density has a maximum there.", "The values leave out spin–orbit coupling."], "values": {"mean_charges_e": {"Mg": 1.62, "Ti": 1.64, "Pt": -1.36, "Zn": 0.54}, "charges_of_unlike_sites_e": {"Pt1": -1.25, "Pt2": -1.47}, "mean_basin_volumes_Å3": {"Mg": 5.0, "Ti": 9.2, "Pt": 22.0, "Zn": 10.9}}, "structure": {"cell": {"a": 4.42, "c": 21.687}, "sites": [["Mg", "3a", 0, 0, 0], ["Ti", "6c", 0, 0, 0.2485], ["Pt", "6c", 0, 0, 0.1249], ["Pt", "6c", 0, 0, 0.3758], ["Zn", "3b", 0, 0, 0.5]], "relaxed_in": "r²SCAN", "starting_structure": "a calculated one from the Alexandria database"}, "ground_state": {"method": "r²SCAN", "program": "our DFT code", "energy_above_hull_meV_per_atom": 70, "magnetic_order": "none"}, "run_times": {"this_property": ["Our DFT code, r²SCAN single point with Bader charges (8 atoms, 864 k-points): 33 s on 4 vCPUs (Intel Xeon)."]}}